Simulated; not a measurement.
{"formula": "CaY5In4", "space_group": "P4/mmm", "property": "relaxed structure and formation energy", "method": {"name": "r²SCAN", "program": "dft", "known_error": "On alloys and other crystals with few anions or none in our tests, it missed measured formation enthalpies by 0.05 eV per atom and volumes by 1.5% on average. Its competing phases and elements may have used any of our builds. Put on one zero, their energies agreed within 0.13 meV per atom in nine of ten, but about one magnetic run in fifty ended in another state."}, "notes": ["DFT took every step of the relaxation. No distortion of lower symmetry was looked for, except any that an order of spins or orbitals brings, so the crystal may be unstable against one.", "The hull is built from a list of measured and predicted phases of these elements, in the same method. Most of those were relaxed by a learned potential and then loosely by DFT, which in a few left the potential's cell as it was.", "In our tests the cohesive energies of 22 transition metals missed by 0.4 eV per atom on average, and a compound carries its elements' errors in proportion.", "The states at the Fermi level are averaged over about 0.1 eV.", "A label such as Y1 counts that element's sites, in the structure's order.", "The formation energy is relative to fcc Ca, hcp Y (ferromagnetic in r²SCAN, unlike the real metal; the moments lower that metal by about 40 meV per Y atom) and tetragonal In.", "Our list of phases has no other structure of this formula, so none was compared."], "caution": "Some of these results are doubtful; see the notes after them.", "structure": {"cell": {"a": 3.712, "c": 20.882}, "sites": [["Ca", "1a", 0, 0, 0], ["Y", "1d", 0.5, 0.5, 0.5], ["Y", "2h", 0.5, 0.5, 0.1327], ["Y", "2h", 0.5, 0.5, 0.3166], ["In", "2g", 0, 0, 0.2228], ["In", "2g", 0, 0, 0.4083]], "relaxed_in": "r²SCAN", "before_relaxation": {"source": "a calculated one from the Alexandria database", "space_group": "P4/mmm", "cell": {"a": 3.688, "c": 21.181}, "sites": [["Ca", "1a", 0, 0, 0], ["Y", "1d", 0.5, 0.5, 0.5], ["Y", "2h", 0.5, 0.5, 0.1305], ["Y", "2h", 0.5, 0.5, 0.3144], ["In", "2g", 0, 0, 0.2208], ["In", "2g", 0, 0, 0.4071]]}}, "values": {"formation_energy_eV_per_atom": -0.459, "energy_above_hull_meV_per_atom": 119, "cohesive_energy_eV_per_atom": 3.69, "band_gap_eV": 0.0, "states_at_fermi_level_per_eV_per_atom": 0.52, "unenhanced_sommerfeld_coefficient_mJ_per_K2_per_mol_of_atoms": 1.22, "density_g_per_cm3": 5.45, "volume_Å3_per_atom": 28.77, "magnetic_order": "antiferromagnetic", "kind_of_order_is_decided_in_this_method": false, "net_moment_μB_per_formula_unit": 0.0, "dimensions_of_bonding": 3, "is_polar": false, "nearest_neighbours_Å": {"Y–In": 3.23, "Ca–Ca": 3.71}, "neighbours": {"Ca": "4 Ca at 3.71 Å and 8 Y at 3.82 Å [cuboctahedron]", "Y1": "8 In at 3.25 Å and 6 Y (4 at 3.71 and 2 at 3.83 Å)", "Y2": "4 In at 3.23 Å, 4 Y at 3.71 Å and 4 Ca at 3.82 Å", "Y3": "8 In (4 at 3.25 and 4 at 3.28 Å) and 6 Y (4 at 3.71, 1 at 3.83 and 1 at 3.84 Å)", "In1": "8 Y (4 at 3.23 and 4 at 3.28 Å) and 4 In at 3.71 Å", "In2": "8 Y at 3.25 Å and 4 In at 3.71 Å"}, "lowest_mixture_of_other_formulas": [{"formula": "Y3In2", "space_group": "I4/mcm", "share_of_atoms": 0.833, "formation_energy_eV_per_atom": -0.592, "structure_is_by_analogy": true}, {"formula": "Ca2In", "space_group": "Pnma", "share_of_atoms": 0.1, "formation_energy_eV_per_atom": -0.468, "structure_is_from": "the Materials Project"}, {"formula": "CaIn", "space_group": "I4/mmm", "share_of_atoms": 0.067, "formation_energy_eV_per_atom": -0.586, "structure_is_from": "the Materials Project"}], "energy_above_that_mixture_meV_per_atom": 119, "lower_form_from_a_second_start": {"space_group": "P4/mmm", "cell": {"a": 3.547, "c": 22.792}, "sites": [["Ca", "1a", 0, 0, 0], ["Y", "1d", 0.5, 0.5, 0.5], ["Y", "2h", 0.5, 0.5, 0.1315], ["Y", "2h", 0.5, 0.5, 0.3148], ["In", "2g", 0, 0, 0.2213], ["In", "2g", 0, 0, 0.4072]]}}, "notes_on_the_results": {"notes": ["A second start reached a lower form with another magnetic state, so the kind of order isn't decided.", "Started from a learned potential's guess instead, DFT relaxes the crystal into another form, with space group P4/mmm and 28.67 Å³ per atom, which is 4 meV per atom lower. That form is ferrimagnetic, with moments of up to 0.18 μB within atomic spheres.", "Neighbours in that form: Ca has 4 Ca at 3.55 Å and 8 Y at 3.91 Å [cuboctahedron]. Y1 has 8 In at 3.28 Å and 4 Y at 3.55 Å [cuboctahedron]. Y2 has 4 In at 3.24 Å, 4 Y at 3.55 Å and 4 Ca at 3.91 Å. Y3 has 8 In (4 at 3.27 and 4 at 3.29 Å) and 4 Y at 3.55 Å [cuboctahedron]. In1 has 8 Y (4 at 3.24 and 4 at 3.29 Å) and 4 In at 3.55 Å [cuboctahedron]. In2 has 8 Y (4 at 3.27 and 4 at 3.28 Å) and 4 In at 3.55 Å [cuboctahedron].", "The other values and the later notes are of the crystal, and not of that form.", "The magnetic order is undecided, since the lowest states are too close to rank with confidence. DFT often gives a metal weak moments that the real one lacks, so this one's may not be real."]}, "run_times": {"relaxation_and_ground_state": ["The learned potential PET-MAD, first guess at the structure, which DFT may not use (10 atoms): 18 s on 4 vCPUs (AMD EPYC).", "r²SCAN single point, 15 runs (10 atoms): from 9 s (128 k-points, light settings) to 39 s (128 k-points, spin-polarised, light settings) on 4 vCPUs (AMD EPYC), summing to 6.2 min.", "r²SCAN single point, 27 runs (spin-polarised): from 14 s (20 atoms, 98 k-points, light settings) to 2.7 min (20 atoms, 200 k-points) on 16 vCPUs (AMD EPYC), summing to 17 min.", "r²SCAN relaxation, 2 runs (10 atoms, 128 k-points, spin-polarised): 23 s (4 steps) and 32 s (5 steps) on 16 vCPUs (AMD EPYC).", "r²SCAN relaxation (10 atoms, 50 k-points, spin-polarised, 4 steps): 35 s on 4 vCPUs (AMD EPYC).", "r²SCAN single point with band energies (20 atoms, 200 k-points, bands at 96 k-points, spin-polarised): 1.7 min on 16 vCPUs (AMD EPYC).", "Together these used 5.7 vCPU-hours."]}}